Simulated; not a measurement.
{"formula": "Zr3Co8Au", "space_group": "P3m1", "property": "magnetic ground state among collinear orders", "method": {"name": "r²SCAN", "program": "dft", "known_error": "On metals of V to Ni other than oxides and halides in our tests, it told rightly whether a magnet has a net moment or is an antiferromagnet in 82 of 96, made strong magnets' net moments 14% too large on average, and gave moments to 13 of 22 that have no magnetic order. Its competing phases and elements may have used any of our builds. Put on one zero, their energies agreed within 0.13 meV per atom in nine of ten, but about one magnetic run in fifty ended in another state."}, "notes": ["The moments are spins alone, and a site's is that within a sphere whose radius is about 0.4 of its atom's shortest bond.", "A label such as Zr1 counts that element's sites, in the structure's order.", "The values with spin–orbit coupling rest on a further run, with no atom moved and the spins started along c. All the others leave it out.", "Moments that are too large can reverse the polarisation's sign, as they do in iron.", "r²SCAN puts the magnetic metals Cr, Fe and Co too low in energy beside many of their compounds, so one that has been made can seem unstable, most of all where that element is among its competing phases.", "In our tests r²SCAN made most magnetic metals' net moments too large, a few by over half. A weak moment can be several times too large, and even a large one may not be real."], "caution": "Some of these results are doubtful; see the notes after them.", "values": {"magnetic_order": "ferromagnetic", "kind_of_order_is_decided_in_this_method": false, "net_moment_μB_per_formula_unit": 10.31, "magnetisation_T": 0.73, "site_moments_μB": {"Zr1": -0.34, "Zr2": -0.39, "Zr3": -0.39, "Co1": 1.63, "Co2": 1.77, "Co3": 1.6, "Co4": 1.64}, "spin_polarisation_at_fermi_level_percent": -43, "with_spin_orbit": {"sizes_of_spin_moments_μB": {"Zr": 0.37, "Co": {"from": 1.59, "to": 1.77}}, "net_spin_moment_μB_per_formula_unit": 10.23}, "without_it_on_the_same_k_points": {"sizes_of_spin_moments_μB": {"Zr": 0.38, "Co": {"from": 1.59, "to": 1.77}}, "net_spin_moment_μB_per_formula_unit": 10.21}, "list_of_orders": [{"order": "parallel spins", "energy_meV_per_magnetic_atom": 0}, {"order": "spins opposed in all of the Co1–Co3 pairs at 2.43 Å, none of the Co2–Co3 pairs at 2.44 Å and none of the Co2–Co4 pairs at 2.48 Å", "energy_meV_per_magnetic_atom": 3.2}, {"order": "spins opposed in none of the Co1–Co3 pairs at 2.43 Å, all of the Co2–Co3 pairs at 2.44 Å and none of the Co2–Co4 pairs at 2.48 Å", "energy_meV_per_magnetic_atom": 32}]}, "structure": {"cell": {"a": 4.862, "c": 8.037}, "sites": [["Zr", "1a", 0, 0, 0], ["Zr", "1a", 0, 0, 0.3851], ["Zr", "1b", "1/3", "2/3", 0.535], ["Co", "1c", "2/3", "1/3", 0.4478], ["Co", "1c", "2/3", "1/3", 0.9555], ["Co", "3d", 0.4979, 0.5021, 0.2018], ["Co", "3d", 0.8303, 0.1697, 0.6991], ["Au", "1b", "1/3", "2/3", 0.8949]], "relaxed_in": "r²SCAN", "starting_structure": "a calculated one from the Alexandria database"}, "ground_state": {"method": "r²SCAN", "program": "dft", "energy_above_hull_meV_per_atom": 52}, "notes_on_the_results": {"notes": ["By their coarse meshes of k-points, the list's energies can be several meV off.", "The polarisation is averaged over about 0.1 eV, and is negative since it favours the minority spin.", "The magnetic order is undecided, since the lowest states are too close to rank with confidence. One of them has opposed spins and no net moment, and the values are for another. The opposed moments on Zr are too small to count in the order's name, and over 0.5 μB they would make it ferrimagnetic.", "This is the lowest state found from 20 collinear starts. The list's distances and energies, per Co, are from rougher runs with fewer k-points, on the structure relaxed from parallel spins. With the two compared states relaxed and with the full k-points, the best other state lies 0.5 meV per Co higher. The list leaves out further states, from +32 up."]}}